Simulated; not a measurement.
{"step": "CHNH* → CNH* + H*", "face": "NiSi₂(111)", "about": "Part of a network of reactions for the thermal atomic layer deposition of NiSi2 on itself. The slab was cut from the crystal at rev-vdW-DF2's lattice (a = 5.437 Å), and is 10.9 Å thick, with its lowest 50% of atoms held and Si outermost. In rev-vdW-DF2 it had the lowest surface energy of 18 endings of 9 low-index faces that aren't polar, each in its smallest cell, at chemical potentials midway between those of the film's equilibria with its two neighbouring solids. In rev-vdW-DF2's tests of this slab with Cl, CO and an adatom, a finer k-mesh than the energies' moved an energy of adsorption by up to 0.02 eV (2.5%), a wider cell (where the site was the same) by 0.009 eV (1.1%), and more held layers by 0.01 eV (1.2%), where the percentages are of those energies' mean size.", "method": "Plane-wave PAW DFT in our DFT code. rev-vdW-DF2 made the structures and vibrations, from starts that learned potentials proposed, and r²SCAN+rVV10, optB88-vdW and RPBE are single points on those structures. optB88-vdW is close kin to rev-vdW-DF2, so their agreement shows little, and RPBE has no dispersion, so it binds large fragments too weakly. A star marks what is adsorbed. Each fragment is alone in its cell on a clean face, where a film that grows is crowded and rough. Energies are electronic, with no zero-point energy unless they say so. The slab is Ni36Si72, with its lowest 54 atoms held, in a cell of 1.15 nm² by 27.5 Å, with a dipole correction. Its k-mesh is 2×2 shifted for structures and 3×3 shifted for energies, which are extrapolated from a Gaussian smearing of 0.2 eV. Each energy had a search for lower electronic states. rev-vdW-DF2's also tested for a magnet, and the other methods have spin only where it found one. Wavenumbers are with the slab held still, so by the reduced mass the stretch of a bond to one of its atoms is too low, by up to about half where that atom is much the lighter. Reactants and products are each at their lowest found, and apart, from runs that aren't among those timed here. Atoms count as bonded within 1.22 times the sum of their covalent radii plus 0.1 Å, and hollows of different stacking aren't told apart.", "search": "The learned potential PET-MAD began 18 scans and 40 guesses with the bonds half made, and refined the lowest, which it also tried at 24 other places. Another learned potential climbed from 32 copies of the lowest tops. DFT tried 1 of the lowest paths, and a lower one may exist. Moves between sites and conformers are taken to be faster than the step. One calculator jumped between all these structures, which is the likely cause of any warning on its trajectory's energy.", "known_errors": ["Against 15 barriers of small molecules on Ru, Rh, Ir and NiAl, derived from measurements (three are those of functionals that match molecular beams, one of them RPBE), the mean absolute error was 0.41 eV (46% of the mean size) in rev-vdW-DF2, 0.50 (55%) in r²SCAN+rVV10, 0.35 (39%) in optB88-vdW and 0.16 (18%) in RPBE. On average rev-vdW-DF2 put the 7 from the gas 0.56 eV (77%) too low, the 5 splittings on the surface 0.29 eV (31%) too low and the 3 recombinations 0.28 eV (22%) too high. In rev-vdW-DF2, 29 differences between them of over 0.2 eV (0.87 on average) were 58% off, and 86% had the right sign. So rev-vdW-DF2 missed our pass mark (0.2 eV and 25%, with differences under 50% off and 85% right in sign). RPBE met it. Trends between faces are barely tested. No measured case had a halogen, a precursor or a large ligand, or was on Mo or a silicide.", "A random 162 steps were searched again on PET-MAD alone, about three times as hard and from another seed. In rev-vdW-DF2 its top was over 0.1 eV lower (about 14% of a typical barrier) in 24, and that much higher in 11. Only 10 of the lower ones were converged saddles that lead to the products, and those were at most 0.5 eV lower.", "As a test of the program alone, VASP made r²SCAN+rVV10 single points on the same structures for 1099 steps of smaller fragments without spin. Its barriers differed from our DFT code's by a mean 0.004 eV (0.6% of their mean size), and by at most 0.03."], "outcome": "The top is a saddle that was converged on DFT's forces, with a negative curvature along its mode. DFT relaxations from its two sides gave the structures before and after it. Those could stop at 0.05 eV/Å, so either may be a shelf and no true minimum.", "top_above_the_reactants_eV": {"rev-vdW-DF2": 1.09, "r²SCAN+rVV10": 1.13, "optB88-vdW": 1.1, "RPBE": 1.1, "range": "0.04 eV, 4% of their mean size (0.04 eV without RPBE)"}, "reaction_energy_eV": {"rev-vdW-DF2": 0.63, "r²SCAN+rVV10": 0.65, "optB88-vdW": 0.58, "RPBE": 0.6, "range": "0.07 eV, 11% of their mean size (0.07 eV without RPBE)", "signs": "agree"}, "rates": {"about": "By transition-state theory, at kT/h over the highest in free energy of the top and the two sides, with no tunnelling, diffusion or count of equivalent paths. Where two fragments meet, a constant is per site, and is to be multiplied by both coverages. The adsorbate's atoms vibrate harmonically on a rigid slab, with imaginary modes and those under 50 cm⁻¹ raised to that, which understates the entropy of what is loosely bound.", "°C": [200, 300, 400], "forward": {"rev-vdW-DF2_zero_point_change_to_the_top_eV": -0.15, "rev-vdW-DF2_prefactor_over_the_top_at_300_°C_per_s": "7.7e+12", "log10_rate_constant_per_s": {"rev-vdW-DF2": [2.8, 4.6, 5.9], "r²SCAN+rVV10": [2.3, 4.2, 5.6], "optB88-vdW": [2.7, 4.5, 5.8], "RPBE": [2.7, 4.5, 5.8], "range": [0.5, 0.4, 0.3], "range_without_RPBE": [0.5, 0.4, 0.3]}}, "backward": {"rev-vdW-DF2_zero_point_change_to_the_top_eV": -0.04, "rev-vdW-DF2_prefactor_over_the_top_at_300_°C_per_s": "5.9e+12", "log10_rate_constant_per_s": {"rev-vdW-DF2": [8.2, 9.0, 9.6], "r²SCAN+rVV10": [8.0, 8.9, 9.5], "optB88-vdW": [7.5, 8.5, 9.1], "RPBE": [7.7, 8.6, 9.3], "range": [0.7, 0.5, 0.5], "range_without_RPBE": [0.7, 0.5, 0.5]}}}, "in_rev-vdW-DF2": {"apart": {"CHNH*": "C to 1 Ni and 1 Si; N to 1 Si", "CNH*": "C to 1 Ni and 2 Si; N to 1 Si", "H*": "H to 1 Si"}, "along_the_path": {"before": {"eV_against_the_top_on_the_structures_mesh": -1.09, "parting_C1–H2_Å": 1.1, "bonded": "C to 1 Ni and 1 Si; N to 1 Si"}, "top": {"eV_against_the_top_on_the_structures_mesh": 0.0, "parting_C1–H2_Å": 1.68, "bonded": "C to 1 Ni and 1 Si; H to 1 Si; N to 1 Si"}, "after": {"eV_against_the_top_on_the_structures_mesh": -0.5, "parting_C1–H2_Å": 2.95, "bonded": "C to 1 Ni and 1 Si; H to 1 Si; N to 1 Si"}}, "at_the_top": {"bonds_to_the_slab_Å": {"C1–Si(s)": [1.91], "C1–Ni(s)": [1.97], "H2–Si(s)": [1.63], "N3–Si(s)": [1.81]}, "own_bonds_Å": {"C1–N3": 1.35, "N3–H4": 1.02}, "bader_charge_e": -1.73, "bader_charges_e": {"C1": -0.31, "H2": -0.39, "N3": -1.42, "H4": 0.39}, "work_function_eV": {"clean": 4.74, "with_it": 4.4}, "d_band_centre_of_the_bonded_atoms_when_clean_eV": -2.67, "largest_move_of_a_slab_atom_Å": 0.23, "wavenumbers_cm-1": "955i 199 336 419 478 491 583 793 1211 1229 1446 3365", "structure_Å": "C1 0.00 0.00 0.97; H2 1.45 -0.75 1.37; N3 -1.03 -0.71 1.48; H4 -1.39 -0.57 2.43; Ni(s) 0.14 -0.42 -0.95; Si(s) 0.18 1.73 0.17; Si(s) 2.06 -1.45 0.03; Si(s) -1.76 -1.48 0.00"}}, "run_times": ["a search for a fragment's poses with the learned potential PET-MAD (112 atoms): 276 s on 16 vCPUs (AMD EPYC).", "a search for a step's saddles with the learned potential PET-MAD (112 atoms): 1,398 s on 16 vCPUs (AMD EPYC).", "rev-vdW-DF2 search for a saddle and its ends in our DFT code, with the learned potential PET-MAD choosing the steps (112 atoms): 623 s on 16 vCPUs (Intel Xeon).", "rev-vdW-DF2 relaxation of a slab in our DFT code (108 atoms): 33 s on 16 vCPUs (AMD EPYC).", "rev-vdW-DF2 single point on a slab in our DFT code, with a search for lower electronic states, 3 runs (108 to 112 atoms): 26 to 662 s each on 16 vCPUs (AMD EPYC, Intel Xeon).", "r²SCAN+rVV10 single point on a slab in our DFT code, with a search for lower electronic states, 2 runs (108 to 112 atoms): 128 to 436 s each on 16 vCPUs (AMD EPYC, Intel Xeon).", "optB88-vdW single point on a slab in our DFT code, with a search for lower electronic states, 2 runs (108 to 112 atoms): 47 to 93 s each on 16 vCPUs (AMD EPYC, Intel Xeon).", "RPBE single point on a slab in our DFT code, with a search for lower electronic states, 2 runs (108 to 112 atoms): 45 to 71 s each on 16 vCPUs (AMD EPYC, Intel Xeon).", "searches for saddles and their ends with a learned potential, and not DFT (112 atoms): 21 s on one shared H100.", "rev-vdW-DF2 force constants of an adsorbate by finite differences in our DFT code (112 atoms): 374 s on 16 vCPUs (AMD EPYC)."]}